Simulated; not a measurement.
{"material": "amorphous SiO₂/largely crystalline HfO₂ with an oxide layer of 50% Ho and 50% Tl", "family": "dipole layers between amorphous silica and largely crystalline hafnia", "design": {"dopant": "Ho", "codopant": "Tl", "share": 50}, "added_cations_1e14_per_cm2": {"Ho": 3.63, "Tl": 3.63}, "method": "Learned potentials made this structure. NEP89 quenched the two films, and PET-MAD relaxed them, and then, with every mass set to 25 u, melted the middle of the stack at 5000 K, held it at 3200 K for 4.5 ps, cooled it to 1400 K in 9 ps and then to 100 K, and relaxed it. r²SCAN in our DFT code at 500 eV (PAW, Γ point, dipole correction) then relaxed it for up to 12 steps, towards 0.12 eV/Å. Atoms tagged 0 stayed where the potentials put them, and those tagged 2 moved as one body. The undoped stacks' and crystalline oxides' values were calculated beforehand in our DFT code, with the same PAW files. A threshold shift is the vacuum step of a blank, which is the same stack with a layer of HfO₂, less this stack's. The learned potential is poor for open 4f shells, so it melted Y in place of Ho, and only the DFT relaxation tells the two apart. There Ho is trivalent, with its 4f electrons held in the core, so their levels are left out of the gap.", "check_against_measurements": "This method missed its check: for six elements, differences between mean shifts were 0.32 V off, where 0.25 was allowed and predicting no change gives 0.44. That supports a large change's direction, and not its size. The other quantities are unchecked. No measured shift was compared for Ho. No measured shift was compared for Tl.", "limits": "There is no silicon channel, gate metal or fixed charge, and the layer was put at the interface by hand. The potentials have no explicit long-range electrostatics. PET-MAD's energies favour large dipoles more than r²SCAN's do, so it probably exaggerates differences between layers. The slab's free faces can set its gap. The melt's height is fixed by an assumed volume for each oxide, which the added thickness mostly repeats.", "note": "This is one small glass. Its step scatters from glass to glass by 0.6 to 1.2 V, depending on the layer, so only the mean of many is a prediction. A state's shares are as our DFT code divides it among the atoms, and another division would give other shares.", "caution": "Some of these results are doubtful; see the notes after them.", "zero_of_the_shifts": "The blank only adds HfO₂ to HfO₂, which should shift nothing, yet its vacuum step lies 0.26 ± 0.05 V from that of the stack with no layer, for an unknown cause. So the zero of these shifts is unsure by about that much, and those from the blank were mostly more negative than the measured ones.", "threshold_shift_of_all_cells_V": {"mean": -0.807, "standard_error": 0.076, "cells": 126, "mean_from_the_stack_with_no_layer": -0.536}, "r2SCAN": {"vacuum_step_hafnia_less_silica_eV": -0.333, "slab_gap_eV": 3.895, "highest_filled_state_shares": {"O": 0.59, "Si": 0.0, "Hf": 0.03, "Tl": 0.36, "Ho": 0.01}, "lowest_empty_state_shares": {"O": 0.51, "Si": 0.09, "Hf": 0.05, "Tl": 0.31, "Ho": 0.04}, "threshold_shift_V": -0.551, "largest_force_left_eV_per_angstrom": 0.093, "dopants": {"Ho": {"effective_coordination_number": 5.07, "oxygen_bond_angstrom": 2.202, "share_of_its_oxygens_on_Si": 0.07, "share_of_its_oxygens_on_Hf": 0.87}, "Tl": {"effective_coordination_number": 2.99, "oxygen_bond_angstrom": 2.538, "share_of_its_oxygens_on_Si": 0.1, "share_of_its_oxygens_on_Hf": 0.8}}, "Si_O_Si_bridges": 47, "oxygens_on_one_Si": 2, "O_O_bonds": 0}, "structure_from_the_learned_potentials": {"cell_angstrom": [10.5, 10.5, 29.0], "elements": "O Si O O O O Si O O O Si O O Si O O Si Si Si O O Si O O O Si Si O Si O O O Si O O Si Si O O Si O Si O Si O O O O Si Si O O Si O O Si O O Si O O O O O O O Si O O O Si O O O Hf O O O O O Hf O O Hf O O Hf O O O Hf O O O Hf O O O Hf O Hf O O O O O O O O O O O Hf O O Hf Hf Hf O O Hf O O Hf Hf Hf Hf Hf Hf Hf O O O Hf Hf Hf O O O O O O Hf O Tl O Tl O Tl Ho Ho O O O Tl O O Ho Ho O", "tags": "0100100010110011011101001011001101001001100010000001001000010111011011111122122211121122122121122121112221121222221121222221212221111111211112121111111111111111", "positions_angstrom": [[7.891, 5.193, 6.291], [9.376, 1.696, 10.344], [6.822, 0.282, 8.021], [1.609, 0.13, 7.971], [1.808, 1.637, 10.26], [0.536, 1.276, 5.85], [8.693, 3.921, 6.955], [8.406, 7.182, 7.992], [9.956, 0.181, 16.18], [0.491, 7.145, 7.884], [8.913, 4.555, 10.084], [7.842, 1.704, 9.834], [2.058, 3.404, 5.341], [9.74, 7.282, 8.931], [9.642, 6.04, 10.072], [7.071, 8.874, 9.837], [4.563, 2.6, 8.23], [1.932, 7.892, 12.707], [3.211, 5.198, 11.376], [7.395, 4.527, 10.693], [5.439, 8.671, 7.724], [9.81, 9.262, 11.334], [3.94, 5.146, 5.202], [1.858, 6.798, 5.612], [2.973, 5.46, 9.811], [4.308, 0.776, 5.901], [6.158, 5.567, 10.764], [0.526, 8.54, 12.144], [6.03, 9.64, 8.875], [7.02, 7.79, 5.818], [5.605, 8.925, 12.01], [3.045, 8.926, 12.06], [7.302, 1.797, 8.287], [9.863, 8.642, 9.819], [4.41, 7.724, 5.456], [0.564, 7.515, 6.288], [7.014, 8.403, 11.387], [9.622, 7.086, 5.66], [4.414, 2.258, 5.152], [3.115, 2.268, 11.038], [9.769, 0.42, 11.313], [1.221, 1.483, 8.774], [6.127, 2.892, 8.327], [3.434, 6.524, 5.938], [4.836, 5.232, 11.696], [3.928, 3.719, 7.275], [5.436, 10.142, 5.544], [4.317, 1.161, 7.493], [8.194, 6.815, 6.412], [3.628, 3.622, 5.686], [8.135, 2.38, 7.003], [2.353, 6.285, 12.288], [0.884, 2.815, 6.27], [3.536, 6.479, 7.548], [10.128, 1.416, 8.951], [1.424, 10.497, 6.349], [8.848, 4.271, 8.516], [2.868, 0.084, 5.613], [5.616, 8.594, 6.107], [9.656, 3.265, 10.827], [0.703, 9.109, 6.031], [6.915, 6.807, 11.47], [2.664, 3.729, 11.8], [4.797, 10.12, 9.88], [10.112, 3.799, 6.182], [4.036, 2.696, 9.752], [4.036, 6.44, 9.06], [1.507, 2.741, 7.786], [5.554, 5.85, 9.272], [8.393, 8.879, 12.082], [4.296, 9.027, 11.016], [4.02, 7.754, 10.022], [3.062, 8.751, 20.078], [6.562, 6.228, 20.148], [10.108, 0.673, 22.318], [8.36, 10.057, 22.031], [10.167, 1.005, 20.189], [6.608, 9.735, 23.843], [8.359, 7.333, 21.839], [8.355, 2.084, 21.832], [10.149, 4.815, 18.554], [4.726, 0.995, 18.193], [1.888, 7.723, 14.304], [4.857, 8.587, 23.42], [10.144, 6.139, 20.196], [8.208, 0.685, 18.318], [1.356, 8.589, 23.424], [1.356, 4.81, 22.034], [4.821, 6.298, 18.192], [4.857, 10.058, 22.029], [8.356, 3.334, 23.418], [6.78, 3.434, 19.535], [8.358, 4.808, 22.032], [1.216, 6.236, 18.142], [8.428, 7.464, 19.668], [3.108, 2.042, 23.788], [3.112, 7.293, 23.796], [4.782, 3.742, 18.059], [6.607, 5.922, 22.323], [6.668, 9.823, 16.368], [8.533, 9.327, 16.012], [9.315, 7.804, 15.102], [4.855, 4.81, 22.033], [6.604, 7.294, 23.791], [6.606, 2.042, 23.786], [3.077, 6.194, 20.073], [3.075, 0.947, 20.194], [4.853, 7.334, 21.836], [4.653, 8.962, 18.133], [4.855, 2.084, 21.832], [10.103, 2.041, 23.791], [1.356, 10.059, 22.031], [3.106, 0.673, 22.317], [1.354, 7.336, 21.842], [10.131, 8.611, 20.007], [8.439, 2.216, 19.628], [8.358, 8.586, 23.422], [3.086, 4.94, 18.288], [3.106, 9.735, 23.844], [1.353, 2.086, 21.834], [4.856, 3.334, 23.418], [10.109, 9.733, 23.847], [10.104, 7.291, 23.8], [1.365, 7.547, 19.739], [10.106, 5.924, 22.326], [1.411, 2.37, 19.763], [1.355, 3.337, 23.42], [6.609, 0.671, 22.316], [3.106, 5.925, 22.325], [6.377, 10.253, 18.331], [6.595, 5.087, 16.316], [1.485, 1.058, 18.116], [6.497, 0.977, 20.167], [6.475, 5.049, 18.282], [4.853, 7.604, 19.728], [4.897, 2.384, 19.678], [6.606, 4.483, 23.846], [10.157, 3.505, 20.072], [8.403, 5.897, 18.315], [3.136, 5.216, 16.225], [3.119, 3.489, 19.886], [10.106, 4.482, 23.848], [3.074, 10.146, 18.611], [3.105, 4.483, 23.848], [5.123, 3.41, 15.575], [1.54, 8.844, 17.971], [4.953, 7.278, 15.788], [9.149, 3.172, 17.788], [8.389, 5.466, 14.566], [0.333, 2.244, 16.485], [1.954, 4.656, 14.531], [1.36, 3.668, 18.041], [8.851, 8.496, 17.762], [6.721, 8.686, 19.598], [3.236, 0.654, 14.288], [3.718, 1.31, 12.117], [0.242, 5.239, 15.657], [10.206, 10.148, 18.491], [0.697, 7.32, 16.119], [1.644, 2.635, 14.896]]}, "structure_after_r2SCAN": {"cell_angstrom": [10.5, 10.5, 29.0], "elements": "O Si O O O O Si O O O Si O O Si O O Si Si Si O O Si O O O Si Si O Si O O O Si O O Si Si O O Si O Si O Si O O O O Si Si O O Si O O Si O O Si O O O O O O O Si O O O Si O O O Hf O O O O O Hf O O Hf O O Hf O O O Hf O O O Hf O O O Hf O Hf O O O O O O O O O O O Hf O O Hf Hf Hf O O Hf O O Hf Hf Hf Hf Hf Hf Hf O O O Hf Hf Hf O O O O O O Hf O Tl O Tl O Tl Ho Ho O O O Tl O O Ho Ho O", "tags": "0100100010110011011101001011001101001001100010000001001000010111011011111122122211121122122121122121112221121222221121222221212221111111211112121111111111111111", "positions_angstrom": [[7.891, 5.193, 6.291], [9.381, 1.716, 10.335], [6.822, 0.282, 8.021], [1.609, 0.13, 7.971], [1.812, 1.63, 10.254], [0.536, 1.276, 5.85], [8.693, 3.921, 6.955], [8.406, 7.182, 7.992], [10.238, 0.425, 15.63], [0.491, 7.145, 7.884], [8.926, 4.567, 10.082], [7.847, 1.719, 9.828], [2.058, 3.404, 5.341], [9.74, 7.282, 8.931], [9.656, 6.052, 10.07], [7.062, 8.852, 9.813], [4.563, 2.6, 8.23], [1.956, 7.954, 12.58], [3.228, 5.204, 11.314], [7.408, 4.539, 10.685], [5.439, 8.671, 7.724], [9.806, 9.289, 11.277], [3.94, 5.146, 5.202], [1.858, 6.798, 5.612], [2.998, 5.486, 9.759], [4.308, 0.776, 5.901], [6.175, 5.578, 10.744], [0.55, 8.551, 12.011], [6.03, 9.64, 8.875], [7.02, 7.79, 5.818], [5.619, 8.967, 11.988], [3.046, 9.002, 11.97], [7.302, 1.797, 8.287], [9.83, 8.675, 9.76], [4.41, 7.724, 5.456], [0.564, 7.515, 6.288], [7.013, 8.414, 11.369], [9.622, 7.086, 5.66], [4.414, 2.258, 5.152], [3.109, 2.295, 11.017], [9.775, 0.443, 11.299], [1.221, 1.483, 8.774], [6.127, 2.892, 8.327], [3.434, 6.524, 5.938], [4.845, 5.222, 11.651], [3.928, 3.719, 7.275], [5.436, 10.142, 5.544], [4.317, 1.161, 7.493], [8.194, 6.815, 6.412], [3.628, 3.622, 5.686], [8.135, 2.38, 7.003], [2.378, 6.335, 12.186], [0.884, 2.815, 6.27], [3.536, 6.479, 7.548], [10.126, 1.428, 8.939], [1.424, 10.497, 6.349], [8.848, 4.271, 8.516], [2.868, 0.084, 5.613], [5.616, 8.594, 6.107], [9.668, 3.278, 10.821], [0.703, 9.109, 6.031], [6.905, 6.822, 11.473], [2.651, 3.759, 11.717], [4.807, 10.16, 9.852], [10.112, 3.799, 6.182], [4.028, 2.712, 9.733], [4.076, 6.466, 9.042], [1.507, 2.741, 7.786], [5.588, 5.868, 9.246], [8.395, 8.916, 12.025], [4.322, 9.069, 10.983], [4.07, 7.78, 10.0], [3.305, 9.107, 19.554], [6.802, 6.568, 19.603], [10.357, 1.027, 21.775], [8.609, 10.411, 21.488], [10.407, 1.34, 19.651], [6.857, 10.089, 23.3], [8.608, 7.688, 21.296], [8.605, 2.438, 21.288], [10.393, 5.152, 17.928], [4.947, 1.347, 17.636], [1.923, 7.758, 14.161], [5.106, 8.942, 22.877], [10.393, 6.471, 19.628], [8.465, 0.972, 17.762], [1.606, 8.943, 22.88], [1.605, 5.165, 21.49], [5.054, 6.63, 17.654], [5.106, 10.412, 21.485], [8.606, 3.689, 22.874], [7.034, 3.765, 19.007], [8.607, 5.163, 21.488], [1.534, 6.564, 17.68], [8.692, 7.774, 19.138], [3.358, 2.396, 23.244], [3.361, 7.648, 23.253], [5.037, 4.069, 17.556], [6.856, 6.276, 21.779], [6.893, 10.107, 15.854], [8.745, 9.652, 15.463], [9.413, 8.07, 14.589], [5.104, 5.164, 21.489], [6.853, 7.648, 23.248], [6.855, 2.397, 23.242], [3.357, 6.548, 19.566], [3.327, 1.295, 19.648], [5.102, 7.689, 21.293], [4.883, 9.306, 17.62], [5.104, 2.438, 21.288], [10.353, 2.395, 23.247], [1.606, 10.413, 21.487], [3.356, 1.027, 21.773], [1.603, 7.691, 21.298], [10.363, 8.954, 19.496], [8.684, 2.545, 19.076], [8.608, 8.941, 22.879], [3.33, 5.256, 17.815], [3.355, 10.089, 23.3], [1.603, 2.44, 21.29], [5.105, 3.689, 22.874], [10.358, 10.088, 23.304], [10.354, 7.646, 23.256], [1.62, 7.894, 19.239], [10.356, 6.279, 21.782], [1.632, 2.714, 19.229], [1.604, 3.691, 22.876], [6.858, 1.026, 21.772], [3.355, 6.279, 21.781], [6.59, 10.594, 17.79], [6.813, 5.414, 15.782], [1.681, 1.368, 17.601], [6.732, 1.306, 19.608], [6.707, 5.38, 17.764], [5.101, 7.945, 19.188], [5.135, 2.712, 19.146], [6.855, 4.837, 23.302], [10.38, 3.836, 19.486], [8.63, 6.223, 17.771], [3.403, 5.419, 15.74], [3.353, 3.831, 19.371], [10.356, 4.836, 23.304], [3.301, 10.486, 18.079], [3.354, 4.837, 23.304], [5.295, 3.703, 15.081], [1.743, 9.17, 17.476], [5.143, 7.524, 15.259], [9.346, 3.464, 17.244], [8.616, 5.668, 14.164], [0.461, 2.479, 16.046], [1.905, 5.085, 14.355], [1.611, 3.966, 17.51], [9.262, 8.747, 17.158], [7.008, 9.003, 18.989], [3.213, 0.999, 14.262], [3.768, 1.342, 12.066], [0.254, 5.571, 15.645], [10.437, 10.466, 17.99], [0.647, 7.735, 15.914], [1.661, 3.032, 14.463]]}, "notes_on_the_results": {"known_limit": "Where our DFT code holds a lanthanide's 4f shell in the core, it uses pslibrary's PAW files with an added f projector. That projector was set by agreement with VASP, so a repeat in VASP isn't wholly independent. "}, "run_times": ["melt and quench of 2 cells with the learned potential PET-MAD, 64 runs (160 atoms): 2,707 to 10,926 s each on 4 vCPUs (AMD EPYC, Intel Xeon).", "r²SCAN relaxation in our DFT code, 126 runs (160 atoms): 123 to 1,698 s each on 16 vCPUs (AMD EPYC, Intel Xeon).", "HSE06 single point in our DFT code, 4 runs (160 atoms): 469 to 783 s each on 16 vCPUs (AMD EPYC, Intel Xeon)."]}